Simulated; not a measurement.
{"formula": "Ca3Ni2Cu2As4", "space_group": "P-3m1", "property": "orbital make-up of the electronic states", "method": {"name": "r²SCAN, with Löwdin's projections of the states", "program": "our DFT code", "known_error": "In our tests on 61 crystals, our DFT code and VASP agreed within 0.05 eV on a centre and 1 point on a share nine times in ten, but another choice of orbitals often changes a share by 10 to 60% of itself, and typically moves a centre by 0.1 eV, or by 0.3 for an early metal's d and 0.7 for a metal's p."}, "notes": ["Our DFT code projects the states on free atoms' orbitals, made orthogonal by Löwdin's method, and our own script averages over energy, so counts and shares are approximate.", "A shell's centre is the mean energy of the middle 80% of its filled states, over all its element's atoms, and its marks are the means around their 10% and 90% points. Its count includes its share of the bonds, so a formally empty shell has one too.", "Energies are from the Fermi level, and states are counted down to −12 eV, or −17 for As 4s and As 4p. A shell may have gaps between its marks, so its centre is a mean and needn't be a level. Weight in a distant band can pull a mark far out, and the centre too.", "Densities of states are of both spins, and are converged to about 5%, except beside narrow peaks and in dips. Those at the Fermi level are averaged over about 0.1 eV, so beside a steep edge they take in its tail.", "The rest of the states lies in shells that aren't named, such as most elements' outer s, or in no orbital, as between the atoms. Most metals' empty p shells aren't projected on, so their neighbours' counts and shares take in part of that weight.", "The empty d shell of Ca is projected on for the shares, and not for the counts.", "The d shell of Ca is wide enough to take in part of the neighbours' states, so its weight at the Fermi level can be too high."], "structure": {"cell": {"a": 4.04, "c": 14.784}, "sites": [["Ca", "1a", 0, 0, 0], ["Ca", "2c", 0, 0, 0.2784], ["Ni", "2d", "1/3", "2/3", 0.4434], ["Cu", "2d", "1/3", "2/3", 0.8578], ["As", "2d", "1/3", "2/3", 0.1371], ["As", "2d", "1/3", "2/3", 0.597]], "relaxed_in": "r²SCAN", "starting_structure": "a calculated one from the Alexandria database"}, "values": {"filled_shells": {"Ni 3d": {"electrons_per_atom": 8.9, "centre_eV": -2.0, "lower_mark_eV": -3.7, "upper_mark_eV": -0.8}, "Cu 3d": {"electrons_per_atom": 9.8, "centre_eV": -3.29, "lower_mark_eV": -4.3, "upper_mark_eV": -2.0}, "As 4s": {"electrons_per_atom": 1.7, "centre_eV": -11.41, "lower_mark_eV": -12.0, "upper_mark_eV": -8.1}, "As 4p": {"electrons_per_atom": 4.4, "centre_eV": -3.32, "lower_mark_eV": -5.3, "upper_mark_eV": -1.0}}, "states_at_the_fermi_level_per_eV_per_atom": 0.36, "mean_states_per_eV_per_atom_in_ranges_from_the_fermi_level": {"−1.5 to 0 eV": 0.68, "−0.3 to 0 eV": 0.43, "0 to 0.3 eV": 0.35, "0 to 1.5 eV": 0.32}, "shares_at_the_fermi_level_percent": {"Ni 3d": 37, "As 4p": 35, "Ca 3d": 15, "Cu 3d": 5, "As 4s": 1, "the rest": 7}, "states_at_the_fermi_level_per_eV_per_atom_of_its_element": {"Ca 3d": 0.19, "Ni 3d": 0.71, "Cu 3d": 0.11, "As 4s": 0.014, "As 4p": 0.34}}, "ground_state": {"method": "r²SCAN", "program": "our DFT code", "energy_above_hull_meV_per_atom": 37, "magnetic_order": "none"}, "notes_on_the_results": {"notes": ["Within 1.5 eV of the Fermi level the density of states, per eV and atom and averaged over about 0.1 eV, is highest (1.79) at the lower end of that range. Within 1.5 eV of the Fermi level it is lowest (0.21) at +1.40 eV."]}, "run_times": {"this_property": ["Our DFT code, r²SCAN single point with density of states, 2 runs (11 atoms, 300 k-points, 1,805-point k-mesh for the density of states): 23 to 26 s each on 16 vCPUs (AMD EPYC).", "Of these, the runs added for the analysis of the shells (methods run: r²SCAN) used 6.1 vCPU-minutes.", "Of these, the runs added for the analysis of the Fermi level (methods run: r²SCAN) used 6.9 vCPU-minutes.", "A calculation may also rest on runs that weren't added for it."]}}